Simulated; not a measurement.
{"formula": "Mg6RhPd5", "space_group": "Cmmm", "property": "plasma frequency and Fermi velocity", "method": {"name": "r²SCAN", "program": "The DFT code and BoltzTraP2 26.3.1", "known_error": "In our tests on 28 metals, its plasma frequencies missed the measured ones by 13% in the median and were mostly too high, most of all in the magnets Fe and FeSn, at 1.7 and 2.6 times the measured."}, "notes": ["BoltzTraP2 interpolated the bands from 478 irreducible k-points. The sums over the Fermi surface are at 300 K, without spin–orbit coupling. The plasma frequency is Drude's, unscreened. All electrons are taken to have one mean free path λ, which isn't calculated. Correlations that make electrons heavier are left out."], "values": {"plasma_frequency_eV": 5.33, "rms_fermi_velocity_1e5_m_per_s": 7.29, "resistivity_times_mean_free_path_1e-16_ohm_m2": 14.9, "lowest_plasma_frequency_eV": 4.8, "highest_plasma_frequency_eV": 5.62, "resistivity_times_mean_free_path_along_best_axis_1e-16_ohm_m2": 13.8, "resistivity_times_mean_free_path_along_worst_axis_1e-16_ohm_m2": 16.9}, "structure": {"cell": {"a": 4.424, "b": 13.27, "c": 6.312}, "sites": [["Mg", "4k", 0, 0, 0.2459], ["Mg", "8n", 0, 0.3351, 0.2478], ["Rh", "2b", 0.5, 0, 0], ["Pd", "2c", 0.5, 0, 0.5], ["Pd", "4i", 0, 0.1675, 0], ["Pd", "4j", 0, 0.1679, 0.5]], "relaxed_in": "r²SCAN", "starting_structure": "a calculated one from the Alexandria database"}, "ground_state": {"method": "r²SCAN", "program": "dft", "energy_above_hull_meV_per_atom": 0, "magnetic_order": "none"}, "notes_on_the_results": {"notes": ["The plasma frequency is 5.62 eV along a, 5.54 along b and 4.80 along c, with a root mean square of 5.33. On their own k-mesh, these sums have 0.32 states per eV and atom at the Fermi level.", "The resistivity times λ is 13.8 × 10⁻¹⁶ Ω m² along a, 14.3 along b and 16.9 along c, with a harmonic mean of 14.9."]}, "run_times": {"this_property": ["r²SCAN single point with band energies, 5 runs (12 atoms, 270 k-points): from 11 s (bands at 83 k-points) to 18 s (bands at 320 k-points) on 16 vCPUs (AMD EPYC), summing to 76 s.", "BoltzTraP2, band interpolation and Boltzmann transport, 3 runs (12 atoms, 7 bands): from 17 s (192 irreducible k-points) to 22 s (478 irreducible k-points) on 4 vCPUs (Intel Xeon), summing to 60 s.", "Together these used 24 vCPU-minutes."]}}